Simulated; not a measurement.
{"formula": "Mn3Rh", "space_group": "Pm-3m", "property": "shifts of the vibrations at Γ with pressure", "method": {"name": "harmonic modes at Γ, from force constants by displacements in r²SCAN, in cells with 2% less and more volume, with the shape and atoms relaxed, in the same magnetic order", "program": "The DFT code, with our own scripts for the modes and their slopes", "known_error": "In our only test on a metal, Sb, the slope was nearly twice the measured one, while in 14 insulators without moments, half of 62 measured slopes, all under 10 cm⁻¹ per GPa, were met within 0.4."}, "notes": ["A Grüneisen parameter is −d ln ν/d ln V, and a slope is that times the frequency over the bulk modulus, both at zero pressure and 0 K.", "In our tests on 20 non-magnetic metals in r²SCAN, 1.5 times the k-points along each axis changed the highest line's Grüneisen parameter by 3% or less in 18, and by 10 and 14% in the other two.", "The magnetic order lowers the symmetry, and so splits some lines. Their means are given.", "In our tests, two codes' Grüneisen parameters differed by up to 0.15 for lines above 170 cm⁻¹, and mostly by up to 0.4 for those from 90 to 150, and none under 90 was compared.", "The k-points can move a metal's low modes far: in our tests a denser mesh raised one by half in one metal, and made a large imaginary one real in another.", "The remaining notes are on the crystal's structure and ground state.", "r²SCAN can give a metal moments that are too large, or that the real one lacks, and can choose the wrong order.", "r²SCAN's large moments on Mn made several metals' volumes over 5% too large in our tests."], "caution": "Some of these results are doubtful; see the notes after them.", "values": {"highest_mode_slope_cm-1_per_GPa": 3.4, "highest_mode_gruneisen_parameter": 1.63, "least_gruneisen_parameter_of_modes_from_50_cm-1": 1.54, "modes": [{"frequency_cm-1": 180, "symmetry": "T1u", "allowed_in": "infrared", "gruneisen_parameter": 1.54, "slope_cm-1_per_GPa": 2.2, "kinetic_energy_and_motion": "Rh 54%, Mn 46%"}, {"frequency_cm-1": 188, "symmetry": "T2u", "allowed_in": "neither Raman nor infrared", "gruneisen_parameter": 1.8, "slope_cm-1_per_GPa": 2.7, "kinetic_energy_and_motion": "Mn 100%"}, {"frequency_cm-1": 258, "symmetry": "T1u", "allowed_in": "infrared", "gruneisen_parameter": 1.63, "slope_cm-1_per_GPa": 3.4, "kinetic_energy_and_motion": "Mn 92%"}], "bulk_modulus_GPa": 125}, "structure": {"cell": {"a": 3.83}, "sites": [["Mn", "3c", 0, 0.5, 0.5], ["Rh", "1a", 0, 0, 0]], "relaxed_in": "r²SCAN", "starting_structure": "a measured one from the Crystallography Open Database"}, "ground_state": {"method": "r²SCAN", "program": "dft", "energy_above_hull_meV_per_atom": 0, "magnetic_order": "ferrimagnetic"}, "notes_on_the_results": {"notes": ["If it's really a metal, free electrons largely hide the infrared lines.", "A separate calculation of its harmonic spectrum, by frozen waves, found no imaginary mode at its own wavevectors.", "The remaining notes are on the crystal's structure and ground state.", "A non-collinear magnetic order, of which none was calculated, is likely to be lower.", "In its magnetic order, a distortion strains the crystal by up to 2.4%, which is averaged out in the structure that is given."]}, "run_times": {"this_property": ["r²SCAN relaxation in a fixed cell, 7 runs (4 atoms, 3,718 k-points, spin-polarised, 1 step): 7 to 10 s each on 16 vCPUs (AMD EPYC), summing to 62 s.", "r²SCAN finite-difference Γ-point phonons with their ground state, 3 runs (4 atoms, 3,456 k-points, spin-polarised): 3.3 to 4.2 min each on 16 vCPUs (AMD EPYC), summing to 11 min.", "Together these used 3.2 vCPU-hours."]}}